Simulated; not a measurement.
{"material": "amorphous SiO₂/largely crystalline HfO₂ with an oxide layer of Lu, at 3.6×10¹⁴ cations/cm²", "family": "thinner and thicker dipole layers between amorphous silica and largely crystalline hafnia", "design": {"dopant": "Lu", "codopant": null, "share": 50, "cations": 4}, "added_cations_1e14_per_cm2": {"Lu": 3.63}, "method": "Learned potentials made this structure. NEP89 quenched the two films, and PET-MAD relaxed them, and then, with every mass set to 25 u, melted the middle of the stack at 5000 K, held it at 3200 K for 4.5 ps, cooled it to 1400 K in 9 ps and then to 100 K, and relaxed it. r²SCAN at 500 eV (PAW, Γ point, dipole correction) then relaxed it for up to 12 steps, towards 0.12 eV/Å. Atoms tagged 0 stayed where the potentials put them, and those tagged 2 moved as one body. The undoped stacks' and crystalline oxides' values were calculated beforehand in the DFT code, with the same PAW files. A threshold shift is the vacuum step of a blank, which is the same stack with a layer of HfO₂, less this stack's. The blank's layer has as many cations as this one. What HSE06 adds to the blank is taken from a blank with eight. No cell was tested for whether bonds still join the silica to the hafnia.", "check_against_measurements": "At this dose the method failed its check. With La, Al and Y, mean shifts from the blank were 0.165 V off, where predicting no shift gives 0.166, though the three came out in the measured order. From the stack with no layer, which wasn't the check's zero, they were 0.05 V off. The measured values were interpolated or scaled from other doses, and the other elements and quantities are unchecked at this one. No measured shift was compared for Lu.", "limits": "There is no silicon channel, gate metal or fixed charge, and the layer was put at the interface by hand. The potentials have no explicit long-range electrostatics. PET-MAD's energies favour large dipoles more than r²SCAN's do, so it probably exaggerates differences between layers. The slab's free faces can set its gap. The melt's height is fixed by an assumed volume for each oxide, which the added thickness mostly repeats.", "note": "This is one small glass. Its step scatters from glass to glass by 0.6 to 1.2 V, depending on the layer, so only the mean of many is a prediction. A state's shares are as the DFT code divides it among the atoms, and another division would give other shares.", "zero_of_the_shifts": "The blank only adds HfO₂ to HfO₂, which should shift nothing, yet its vacuum step lies 0.21 ± 0.05 V from that of the stack with no layer, for an unknown cause. So the zero of these shifts is unsure by about that much, and those from the blank were mostly more negative than the measured ones. This layer's mean shift is negative from the blank and positive from the stack with no layer, so the calculation doesn't show which way it moves a threshold.", "threshold_shift_of_all_cells_V": {"mean": -0.047, "standard_error": 0.087, "cells": 128, "mean_from_the_stack_with_no_layer": 0.166}, "r2SCAN": {"vacuum_step_hafnia_less_silica_eV": -1.185, "slab_gap_eV": 4.483, "highest_filled_state_shares": {"O": 0.87, "Si": 0.01, "Hf": 0.01, "Lu": 0.11}, "lowest_empty_state_shares": {"O": 0.4, "Si": 0.0, "Hf": 0.6, "Lu": 0.0}, "threshold_shift_V": -0.191, "largest_force_left_eV_per_angstrom": 0.119, "dopants": {"Lu": {"effective_coordination_number": 5.38, "oxygen_bond_angstrom": 2.224, "share_of_its_oxygens_on_Si": 0.75, "share_of_its_oxygens_on_Hf": 0.31}}, "Si_O_Si_bridges": 44, "oxygens_on_one_Si": 9, "O_O_bonds": 0}, "structure_from_the_learned_potentials": {"cell_angstrom": [10.5, 10.5, 28.0], "elements": "O O O O Si O O Si O O O Si O O Si O O Si O O O O O O O O O O Si O Si O Si O O Si O Si O O O O Si O Si O O Si O O Si Si Si O O Si O O O O O Si Si O Si Si O Si Si Si O O O O O O O O O O Hf Hf Hf Hf Hf O Hf O O Hf Hf O O O O O O O O Hf O O O Hf Hf O Hf O O Hf Hf O Hf O O Hf O O O O O O Hf O O Hf Hf Hf O O Hf Hf Hf O Hf O O O O O O O O O Lu O O O O Lu Lu O O Lu", "tags": "0100001010110000100011001011011001110111011010101010100011111110001101102121212122212111221212222211221212211112222121111221121121112222111112211111111111", "positions_angstrom": [[1.927, 1.31, 7.753], [4.391, 6.381, 11.74], [3.949, 4.829, 5.981], [0.362, 1.265, 5.632], [1.901, 1.433, 6.12], [4.692, 8.739, 5.497], [6.584, 5.675, 13.04], [2.369, 4.428, 6.111], [0.034, 0.698, 13.628], [0.579, 6.617, 7.555], [10.473, 6.698, 11.867], [4.033, 0.301, 15.327], [9.398, 4.539, 7.332], [5.057, 4.369, 8.182], [8.849, 8.543, 6.177], [2.846, 0.21, 5.605], [0.776, 9.054, 12.586], [0.757, 1.27, 8.869], [10.086, 7.746, 5.456], [2.122, 8.178, 5.976], [8.686, 9.419, 12.639], [9.3, 4.417, 11.829], [7.41, 8.107, 5.544], [7.438, 3.297, 8.558], [5.526, 2.53, 10.018], [5.612, 6.641, 6.791], [4.594, 7.907, 9.602], [2.253, 7.554, 10.887], [5.364, 5.053, 6.751], [7.839, 2.658, 13.473], [4.423, 2.618, 11.163], [6.166, 9.104, 7.615], [8.04, 3.655, 7.08], [3.036, 3.018, 10.46], [0.155, 5.208, 9.664], [9.009, 8.136, 9.39], [9.86, 1.13, 8.064], [9.991, 9.674, 13.559], [4.293, 1.146, 11.898], [0.515, 2.72, 9.646], [2.357, 2.89, 5.558], [8.09, 9.318, 10.066], [5.582, 5.275, 11.899], [6.804, 4.389, 6.27], [1.614, 2.334, 10.772], [1.598, 4.3, 7.567], [3.808, 9.252, 11.84], [5.981, 8.136, 6.308], [6.65, 0.476, 11.915], [1.528, 5.65, 5.357], [5.174, 10.183, 11.413], [9.491, 1.085, 6.477], [6.113, 3.841, 9.299], [8.904, 10.156, 6.025], [3.611, 9.394, 7.803], [0.962, 7.053, 6.038], [4.928, 3.711, 12.286], [0.01, 8.514, 9.957], [8.625, 6.676, 10.047], [1.495, 0.693, 10.259], [6.265, 4.983, 10.437], [7.518, 9.566, 11.571], [3.852, 7.74, 11.042], [8.875, 8.168, 7.751], [4.966, 9.235, 8.694], [0.256, 5.11, 8.07], [6.119, 7.937, 18.716], [9.669, 5.651, 10.887], [3.306, 9.262, 6.204], [0.769, 7.977, 11.305], [5.18, 10.39, 9.781], [8.444, 2.309, 6.257], [2.522, 6.546, 22.581], [2.49, 0.178, 18.96], [2.518, 1.297, 22.584], [4.118, 3.048, 17.062], [6.019, 8.986, 22.64], [9.288, 2.665, 18.17], [4.266, 1.336, 20.63], [0.918, 5.504, 16.995], [9.52, 5.175, 21.11], [4.27, 2.59, 22.214], [0.771, 7.838, 22.212], [9.81, 4.26, 16.997], [7.768, 7.839, 22.212], [9.726, 9.081, 14.999], [0.761, 6.863, 18.511], [5.625, 10.45, 15.179], [7.769, 1.339, 20.629], [0.77, 2.588, 22.213], [0.732, 1.539, 18.47], [2.52, 8.987, 22.643], [0.957, 2.981, 16.979], [0.771, 4.06, 20.824], [0.766, 1.338, 20.628], [2.52, 3.738, 22.642], [9.518, 6.543, 22.582], [7.767, 6.589, 20.627], [2.522, 5.462, 19.037], [2.414, 9.384, 17.275], [6.018, 6.545, 22.582], [9.52, 3.734, 22.635], [2.531, 7.96, 18.769], [2.522, 10.425, 21.115], [9.564, 9.313, 16.994], [6.019, 1.296, 22.584], [6.019, 5.175, 21.111], [7.702, 8.088, 16.791], [7.768, 5.164, 16.798], [7.789, 6.712, 18.398], [4.22, 1.643, 18.554], [7.769, 9.312, 20.824], [6.02, 10.425, 21.114], [9.52, 8.983, 22.635], [6.02, 3.737, 22.639], [7.802, 1.371, 18.544], [4.267, 6.586, 20.625], [6.131, 8.742, 11.683], [9.47, 7.936, 18.582], [2.493, 2.72, 18.936], [6.053, 5.425, 18.918], [4.269, 4.06, 20.824], [4.269, 7.837, 22.212], [4.214, 5.554, 17.022], [7.859, 0.166, 16.96], [7.77, 2.59, 22.212], [6.173, 9.348, 17.172], [5.805, 4.218, 17.168], [4.27, 9.31, 20.825], [9.536, 5.413, 18.86], [2.525, 4.196, 17.497], [4.317, 6.944, 18.511], [9.521, 10.425, 21.112], [0.773, 9.311, 20.825], [2.52, 5.175, 21.112], [7.769, 4.061, 20.823], [5.947, 0.138, 18.854], [9.666, 4.039, 15.005], [6.182, 2.65, 18.413], [0.718, 0.18, 17.022], [1.401, 2.371, 12.343], [9.52, 1.293, 22.585], [0.769, 6.586, 20.627], [9.538, 0.204, 18.996], [7.655, 4.596, 14.426], [3.728, 1.53, 14.341], [0.836, 8.174, 16.934], [6.142, 3.466, 15.329], [3.885, 0.493, 16.937], [2.228, 0.355, 13.102], [5.977, 1.851, 13.856], [4.317, 8.446, 17.019], [2.797, 9.778, 15.02], [9.89, 2.846, 13.229]]}, "structure_after_r2SCAN": {"cell_angstrom": [10.5, 10.5, 28.0], "elements": "O O O O Si O O Si O O O Si O O Si O O Si O O O O O O O O O O Si O Si O Si O O Si O Si O O O O Si O Si O O Si O O Si Si Si O O Si O O O O O Si Si O Si Si O Si Si Si O O O O O O O O O O Hf Hf Hf Hf Hf O Hf O O Hf Hf O O O O O O O O Hf O O O Hf Hf O Hf O O Hf Hf O Hf O O Hf O O O O O O Hf O O Hf Hf Hf O O Hf Hf Hf O Hf O O O O O O O O O Lu O O O O Lu Lu O O Lu", "tags": "0100001010110000100011001011011001110111011010101010100011111110001101102121212122212111221212222211221212211112222121111221121121112222111112211111111111", "positions_angstrom": [[1.927, 1.31, 7.753], [4.33, 6.39, 11.711], [3.949, 4.829, 5.981], [0.362, 1.265, 5.632], [1.901, 1.433, 6.12], [4.692, 8.739, 5.497], [6.533, 5.729, 12.993], [2.369, 4.428, 6.111], [0.06, 0.699, 13.535], [0.579, 6.617, 7.555], [10.5, 6.719, 11.818], [4.053, 0.19, 15.159], [9.398, 4.539, 7.332], [5.057, 4.369, 8.182], [8.849, 8.543, 6.177], [2.846, 0.21, 5.605], [0.794, 9.065, 12.512], [0.757, 1.27, 8.869], [10.086, 7.746, 5.456], [2.122, 8.178, 5.976], [8.713, 9.48, 12.52], [9.243, 4.478, 11.812], [7.41, 8.107, 5.544], [7.438, 3.297, 8.558], [5.543, 2.538, 10.0], [5.612, 6.641, 6.791], [4.628, 7.91, 9.598], [2.247, 7.603, 10.781], [5.364, 5.053, 6.751], [7.844, 2.653, 13.364], [4.409, 2.652, 11.104], [6.166, 9.104, 7.615], [8.04, 3.655, 7.08], [3.041, 3.07, 10.374], [0.137, 5.221, 9.658], [8.979, 8.176, 9.377], [9.86, 1.13, 8.064], [10.008, 9.683, 13.462], [4.264, 1.173, 11.808], [0.503, 2.73, 9.629], [2.357, 2.89, 5.558], [8.038, 9.362, 9.996], [5.538, 5.301, 11.86], [6.804, 4.389, 6.27], [1.634, 2.384, 10.734], [1.598, 4.3, 7.567], [3.798, 9.28, 11.793], [5.981, 8.136, 6.308], [6.638, 0.528, 11.841], [1.528, 5.65, 5.357], [5.162, 10.213, 11.363], [9.491, 1.085, 6.477], [6.119, 3.855, 9.29], [8.904, 10.156, 6.025], [3.611, 9.394, 7.803], [0.962, 7.053, 6.038], [4.888, 3.743, 12.234], [-0.02, 8.57, 9.926], [8.608, 6.723, 10.047], [1.518, 0.724, 10.264], [6.249, 5.011, 10.413], [7.501, 9.618, 11.511], [3.836, 7.76, 11.01], [8.875, 8.168, 7.751], [4.966, 9.235, 8.694], [0.256, 5.11, 8.07], [6.122, 7.808, 18.52], [9.647, 5.693, 10.867], [3.306, 9.262, 6.204], [0.772, 8.001, 11.237], [5.163, 10.421, 9.738], [8.444, 2.309, 6.257], [2.523, 6.393, 22.377], [2.493, 0.038, 18.759], [2.519, 1.144, 22.38], [4.127, 2.915, 16.888], [6.02, 8.833, 22.436], [9.284, 2.514, 17.98], [4.268, 1.183, 20.426], [0.916, 5.377, 16.812], [9.521, 5.022, 20.906], [4.271, 2.436, 22.01], [0.772, 7.685, 22.008], [9.808, 4.137, 16.848], [7.77, 7.686, 22.008], [9.713, 9.035, 14.864], [0.768, 6.731, 18.318], [5.641, 10.354, 14.998], [7.77, 1.186, 20.425], [0.771, 2.435, 22.009], [0.734, 1.401, 18.267], [2.521, 8.834, 22.44], [0.942, 2.853, 16.791], [0.772, 3.907, 20.62], [0.767, 1.185, 20.424], [2.521, 3.585, 22.438], [9.519, 6.39, 22.378], [7.768, 6.436, 20.423], [2.522, 5.324, 18.839], [2.42, 9.247, 17.073], [6.019, 6.392, 22.378], [9.521, 3.581, 22.431], [2.535, 7.828, 18.566], [2.523, 10.272, 20.911], [9.563, 9.202, 16.866], [6.02, 1.143, 22.38], [6.02, 5.022, 20.907], [7.721, 7.959, 16.613], [7.768, 5.065, 16.64], [7.791, 6.586, 18.215], [4.225, 1.506, 18.364], [7.77, 9.159, 20.62], [6.021, 10.272, 20.91], [9.521, 8.83, 22.431], [6.021, 3.584, 22.435], [7.794, 1.236, 18.351], [4.268, 6.433, 20.421], [6.126, 8.786, 11.668], [9.473, 7.796, 18.423], [2.488, 2.581, 18.732], [6.044, 5.298, 18.732], [4.27, 3.907, 20.62], [4.27, 7.684, 22.008], [4.205, 5.426, 16.836], [7.844, 0.042, 16.764], [7.771, 2.436, 22.008], [6.181, 9.214, 16.976], [5.792, 4.104, 17.0], [4.271, 9.157, 20.621], [9.541, 5.272, 18.677], [2.52, 4.057, 17.302], [4.316, 6.815, 18.312], [9.522, 10.272, 20.908], [0.774, 9.158, 20.621], [2.521, 5.022, 20.908], [7.77, 3.908, 20.619], [5.954, -0.003, 18.661], [9.681, 4.015, 14.86], [6.197, 2.511, 18.202], [0.734, 0.062, 16.817], [1.45, 2.438, 12.302], [9.521, 1.14, 22.381], [0.77, 6.433, 20.423], [9.538, 0.043, 18.777], [7.665, 4.614, 14.301], [3.74, 1.466, 14.239], [0.823, 8.054, 16.758], [6.126, 3.45, 15.144], [3.908, 0.346, 16.768], [2.245, 0.346, 12.962], [5.988, 1.829, 13.732], [4.323, 8.301, 16.816], [2.814, 9.684, 14.831], [9.891, 2.835, 13.124]]}, "run_times": ["melt and quench of 2 cells with the learned potential PET-MAD, 64 runs (154 atoms): 1,735 to 4,875 s each on 4 vCPUs (AMD EPYC, Intel Xeon).", "r²SCAN relaxation, 128 runs (154 atoms): 93 to 988 s each on 16 vCPUs (AMD EPYC, Intel Xeon).", "HSE06 single point, 4 runs (154 atoms): 385 to 633 s each on 16 vCPUs (AMD EPYC, Intel Xeon)."]}